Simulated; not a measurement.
{"formula": "CeRuSiH", "space_group": "P4/nmm", "property": "altermagnetism and spin splitting", "method": {"name": "r²SCAN", "program": "dft", "known_error": "Its classing of a given order agreed with a second analysis for all 137 antiferromagnets in our tests, so it is as sure as the calculated order and structure."}, "notes": ["In the calculated order, spins are opposed in half of the Ce–Ce pairs at 3.88 Å and in half at 4.18 Å. The real crystal's pattern can be another.", "The remaining notes are on the crystal's structure and ground state.", "r²SCAN leaves the 4f electron of trivalent Ce at the Fermi level, which can make an insulator a metal. A partly filled 4f shell has several states in r²SCAN, and a calculation can end in one that is up to 0.1 eV per atom above the lowest.", "r²SCAN can give a metal moments that are too large, or that the real one lacks, and can choose the wrong order."], "values": {"is_altermagnet": false, "largest_spin_moment_within_a_sphere_μB": 0.84}, "measured": ["Measured: ordered moment 1.68 μB (for Ce, 1.5 K, neutron powder diffraction)."], "structure": {"origin_choice": 2, "cell": {"a": 4.181, "c": 7.414}, "sites": [["Ce", "2c", 0.25, 0.25, 0.3302], ["Ru", "2a", 0.75, 0.25, 0], ["Si", "2c", 0.25, 0.25, 0.8498], ["H", "2b", 0.75, 0.25, 0.5]], "relaxed_in": "r²SCAN", "starting_structure": "a calculated one from the Materials Project"}, "ground_state": {"method": "r²SCAN", "program": "dft", "energy_above_hull_meV_per_atom": 15, "magnetic_order": "antiferromagnetic"}, "notes_on_the_results": {"notes": ["It isn't an altermagnet, since a translation takes one spin's atoms to the other's, which makes the two spins' bands the same at every k-point. None of the orders that were searched is one."]}}